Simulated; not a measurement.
{"formula": "KLiZnO2", "space_group": "C2/m", "property": "phonon spectrum", "method": {"name": "harmonic phonons by finite displacements in r²SCAN", "program": "The DFT code for the forces and phonopy 4.13 for the interpolation, with our own scripts for the force constants and sums", "known_error": "In our tests of r²SCAN on insulators without moments, the highest optical frequency at Γ, without any longitudinal shift, was typically 1.3% from the measured one (91 crystals) and the entropy at 298 K 1.2% (62), with nine in ten within about 6 and 4%, but one soft polar mode was 30% too low."}, "notes": ["The force constants are from frozen waves at 6 distinct wavevectors, on a superlattice that is at least 6 Å across.", "The LO–TO splitting is from Born charges and ε∞ found by perturbation theory with r²SCAN.", "The optical frequencies at Γ are without the shift of the longitudinal modes.", "On a superlattice under 10 Å across the displacements may be off by 5% or more, since it has few of the long waves on which they rest.", "The sums over the modes are given whether or not the crystal survives to each temperature, and leave out anharmonicity and thermal expansion.", "An instability between the calculated wavevectors could be missed, as could a weak one to a uniform strain.", "The Debye temperature is that of a Debye spectrum with the same mean frequency, and can lie far from the usual one, which rests on the sound waves.", "The dispersion's lines are in the reciprocal axes of the conventional cell, and run from Γ up to the wave that doubles the primitive cell. A point with * is interpolated, which is least sure for the lowest branches, and can make a real mode imaginary. At ζ = 0 the longitudinal modes have their shift for that direction. On a superlattice under 10 Å across, a low mode with * can be off by half or more, as one was in our test of HfVGe.", "Wavevectors q are in the reciprocal axes of the conventional cell.", "The remaining notes are on the crystal's structure and ground state.", "The gap in r²SCAN is typically 20 to 30% too narrow, by our tests."], "structure": {"cell": {"a": 10.758, "b": 3.331, "c": 8.196, "beta": 120.06}, "sites": [["K", "4i", 0.163, 0, 0.1305], ["Li", "4i", 0.3411, 0, 0.555], ["Zn", "4i", 0.0441, 0, 0.6827], ["O", "4i", 0.1617, 0, 0.5616], ["O", "4i", 0.4626, 0, 0.1946]], "relaxed_in": "r²SCAN", "starting_structure": "a calculated one from the Materials Project"}, "values": {"has_imaginary_modes": false, "highest_frequency_cm-1": 648, "optical_frequencies_at_gamma_cm-1": [80, 100, 105, 116, 121, 145, 160, 176, 196, 235, 236, 241, 281, 299, 303, 378, 399, 411, 441, 444, 445, 468, 516, 551, 555, 568, 603], "highest_longitudinal_frequency_at_gamma_cm-1": 648, "frequencies_at_zone_boundary_cm-1": {"q = (0, 0, 1/2)": [40, 64, 77, 81, 94, 97, 108, 121, 145, 150, 178, 204, 235, 237, 269, 303, 303, 311, 389, 400, 428, 442, 445, 454, 477, 517, 551, 569, 603, 607], "q = (1, 0, 1/2)": [68, 84, 89, 92, 104, 108, 110, 117, 133, 144, 183, 200, 222, 235, 266, 283, 303, 311, 374, 404, 408, 439, 442, 447, 492, 531, 551, 582, 604, 624], "q = (1, 0, 0)": [72, 85, 89, 89, 89, 101, 114, 116, 150, 167, 171, 186, 218, 221, 272, 304, 317, 322, 377, 383, 419, 425, 441, 447, 514, 538, 551, 574, 604, 612], "q = (1/2, 1/2, 0)": [91, 107, 109, 138, 139, 148, 158, 162, 169, 186, 187, 206, 211, 215, 291, 308, 338, 348, 378, 409, 440, 442, 448, 452, 496, 518, 539, 548, 617, 644], "q = (1/2, 1/2, 1/2)": [94, 108, 116, 126, 135, 147, 159, 172, 174, 181, 182, 206, 212, 216, 291, 307, 332, 352, 392, 398, 440, 441, 451, 452, 494, 516, 537, 554, 618, 641]}, "dispersion_cm-1": {"(ζ, 0, 0)": {"ζ = 0": [0, 0, 0, 80, 100, 105, 116, 136, 145, 170, 176, 196, 235, 236, 281, 299, 303, 308, 379, 399, 416, 441, 444, 445, 516, 551, 551, 568, 585, 603], "ζ = 1/2*": [50, 50, 84, 91, 95, 104, 107, 123, 133, 160, 184, 203, 222, 228, 276, 303, 305, 316, 378, 395, 413, 436, 441, 446, 511, 548, 551, 571, 599, 603], "ζ = 1": [72, 85, 89, 89, 89, 101, 114, 116, 150, 167, 171, 186, 218, 221, 272, 304, 317, 322, 377, 383, 419, 425, 441, 447, 514, 538, 551, 574, 604, 612]}, "(0, ζ, 0)": {"ζ = 0": [0, 0, 0, 80, 100, 116, 117, 121, 145, 160, 176, 196, 236, 241, 258, 281, 299, 303, 378, 399, 411, 441, 444, 468, 505, 516, 555, 568, 603, 648], "ζ = 1/2*": [92, 107, 110, 135, 147, 147, 152, 165, 169, 180, 188, 209, 210, 217, 292, 303, 342, 346, 378, 410, 437, 442, 447, 457, 492, 521, 539, 548, 619, 642], "ζ = 1": [72, 85, 89, 89, 89, 101, 114, 116, 150, 167, 171, 186, 218, 221, 272, 304, 317, 322, 377, 383, 419, 425, 441, 447, 514, 538, 551, 574, 604, 612]}, "(0, 0, ζ)": {"ζ = 0": [0, 0, 0, 80, 100, 105, 116, 121, 145, 176, 180, 196, 235, 236, 262, 299, 303, 312, 399, 402, 433, 441, 444, 445, 477, 516, 551, 568, 603, 607], "ζ = 1/4*": [27, 37, 61, 79, 96, 101, 107, 123, 146, 166, 179, 201, 235, 236, 265, 301, 303, 311, 396, 400, 429, 442, 445, 450, 477, 517, 551, 569, 603, 607], "ζ = 1/2": [40, 64, 77, 81, 94, 97, 108, 121, 145, 150, 178, 204, 235, 237, 269, 303, 303, 311, 389, 400, 428, 442, 445, 454, 477, 517, 551, 569, 603, 607]}}, "density_of_states": {"bin_width_cm-1": 40, "percent_of_modes": [0, 2, 13, 13, 9, 8, 3, 8, 4, 5, 8, 7, 6, 6, 2, 4, 2]}, "mean_frequency_cm-1": 307, "mean_frequency_by_element_cm-1": {"K": 135, "Li": 471, "Zn": 187, "O": 371}, "debye_temperature_of_the_mean_frequency_K": 589, "widest_gap_cm-1": 18, "branch_groups": [{"branches": 18, "range_cm-1": [0, 355], "kinetic_energy_percent": {"K": 33, "O": 31, "Zn": 30}}, {"branches": 12, "range_cm-1": [373, 648], "kinetic_energy_percent": {"O": 53, "Li": 41}}], "zero_point_energy_meV_per_atom": 57.1, "vibrational_free_energy_meV_per_atom": {"50 K": 57, "100 K": 55, "200 K": 44, "298 K": 25, "600 K": -72, "1000 K": -256}, "vibrational_entropy_J_per_K_mol_atoms": {"50 K": 1.5, "100 K": 6.0, "200 K": 15.0, "298 K": 22.4, "600 K": 37.9, "1000 K": 50.2}, "isochoric_heat_capacity_J_per_K_mol_atoms": {"50 K": 3.7, "100 K": 9.4, "200 K": 16.7, "298 K": 20.3, "600 K": 23.6, "1000 K": 24.4}, "isochoric_specific_heat_at_298_K_J_per_g_K": 0.706, "mean_on_site_force_constant_N_per_m": {"K": 48, "Li": 97, "Zn": 180, "O": 148}, "rms_displacement_along_one_axis_at_298_K_Å": {"K": 0.12, "Li": 0.102, "Zn": 0.085, "O": 0.092}, "rms_displacement_along_one_axis_at_0_K_Å": {"K": 0.06, "Li": 0.077, "Zn": 0.042, "O": 0.06}, "rms_displacement_by_axis_at_298_K_Å": {"K": {"a": 0.125, "b": 0.124, "c": 0.118}, "Li": {"a": 0.099, "b": 0.094, "c": 0.111}, "Zn": {"a": 0.082, "b": 0.085, "c": 0.085}, "O": {"a": 0.097, "b": 0.085, "c": 0.09}}}, "ground_state": {"method": "r²SCAN", "program": "dft", "energy_above_hull_meV_per_atom": 0, "magnetic_order": "none"}, "notes_on_the_results": {"notes": ["The zone's boundary is listed only where a wave doubles the cell. The softest mode there has 49% of its kinetic energy on Zn, 25% on K and 21% on O, and moves the atoms mostly along b."]}, "run_times": {"this_property": ["r²SCAN single point, 21 runs (10 atoms, 160 k-points): 11 to 17 s each on 4 vCPUs (AMD EPYC), summing to 5.0 min.", "r²SCAN single point, 62 runs (20 atoms, 80 k-points): 8 to 14 s each on 16 vCPUs (AMD EPYC), summing to 11 min.", "r²SCAN DFPT permittivity and Born charges with their ground state (10 atoms, 108 k-points, further k-points of its own for the field's response): 12 s on 16 vCPUs (AMD EPYC).", "phonopy, phonon spectrum and thermal properties from given force constants (10 atoms): 4 s on 4 vCPUs (AMD EPYC).", "phonopy, phonon density of states from given force constants (10 atoms): 3 s on 4 vCPUs (AMD EPYC).", "phonopy, phonon dispersion from given force constants (10 atoms): 2 s on 4 vCPUs (AMD EPYC).", "Together these used 3.4 vCPU-hours."]}}